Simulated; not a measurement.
{"formula": "Na4MgSi2Te6", "space_group": "C2", "property": "electric field gradients and quadrupole couplings", "method": {"name": "r²SCAN+rVV10", "program": "dft", "known_error": "In our tests on 74 crystals, 83 quadrupole couplings of various elements lay typically 10% from the measured ones, and within 25% four times in five, though small ones can be far off."}, "notes": ["The gradients are for atoms at rest. Vzz is the tensor's principal value of largest size. A coupling is the size of eQVzz/h, for the isotope's tabulated quadrupole moment Q (Stone, IAEA, INDC(NDS)-0833, 2021). A site's number counts its element's sites in the structure's order.", "Spin–orbit coupling is left out, which can move the gradients at and beside Te. In our tests it moved some heavy elements' by next to nothing, and Bi's in Bi₂Se₃ by over half.", "The remaining notes are on the crystal's structure and ground state.", "The gap in r²SCAN+rVV10 is typically 20 to 30% too narrow, by our tests.", "With spin–orbit coupling a gap in r²SCAN+rVV10 is usually too narrow, so it needn't be nearer the real one than the gap without."], "values": {"sites": {"Na1": {"Vzz_1e21_V_per_m2": -0.89, "asymmetry": 0.43, "Vzz_axis": "towards a neighbouring Te", "isotope": "23Na", "quadrupole_coupling_size_MHz": 2.23, "highest_NQR_line_MHz": 1.15}, "Na2": {"Vzz_1e21_V_per_m2": 0.33, "asymmetry": 0.27, "Vzz_axis": "along b", "isotope": "23Na", "quadrupole_coupling_size_MHz": 0.821, "highest_NQR_line_MHz": 0.415}, "Na3": {"Vzz_1e21_V_per_m2": 0.76, "asymmetry": 0.01, "Vzz_axis": "towards a neighbouring Te", "isotope": "23Na", "quadrupole_coupling_size_MHz": 1.91, "highest_NQR_line_MHz": 0.954}, "Na4": {"Vzz_1e21_V_per_m2": 0.123, "asymmetry": 0.61, "Vzz_axis": "at 74° to its shortest bond (to Te)", "isotope": "23Na", "quadrupole_coupling_size_MHz": 0.31, "highest_NQR_line_MHz": 0.164}, "Mg": {"Vzz_1e21_V_per_m2": 0.47, "asymmetry": 0.17, "isotope": "25Mg", "quadrupole_coupling_size_MHz": 2.24, "highest_NQR_line_MHz": 0.668}, "Si": {"Vzz_1e21_V_per_m2": -2.82, "asymmetry": 0.02}, "Te1": {"Vzz_1e21_V_per_m2": 44.4, "asymmetry": 0.29}, "Te2": {"Vzz_1e21_V_per_m2": 43.9, "asymmetry": 0.24}, "Te3": {"Vzz_1e21_V_per_m2": 46.1, "asymmetry": 0.25}}}, "structure": {"cell": {"a": 8.123, "b": 12.818, "c": 7.574, "beta": 107.07}, "sites": [["Na", "2a", 0, 0, 0], ["Na", "2a", 0, 0.3063, 0], ["Na", "2a", 0, 0.6277, 0], ["Na", "2b", 0, 0.4625, 0.5], ["Mg", "2b", 0, 0.8172, 0.5], ["Si", "4c", 0.1506, 0.1431, 0.5545], ["Te", "4c", 0.2268, 0.975, 0.7343], ["Te", "4c", 0.2373, 0.654, 0.7206], ["Te", "4c", 0.2357, 0.7994, 0.2498]], "relaxed_in": "r²SCAN+rVV10", "starting_structure": "a guess, made by putting other elements into another crystal's structure, and relaxing or resizing it with learned potentials"}, "ground_state": {"method": "r²SCAN+rVV10", "program": "dft", "energy_above_hull_meV_per_atom": 0, "magnetic_order": "none"}, "run_times": {"this_property": ["r²SCAN+rVV10 single point with electric field gradients (13 atoms, 5×5×5 k-mesh): 21 s on 16 vCPUs (Intel Xeon)."]}}